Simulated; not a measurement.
{"formula": "Fr2RbMoF6", "space_group": "Fm-3m", "property": "a calculation that gave no result", "of": {"calculation": "magnetocrystalline anisotropy", "settings": {"functional": "r2SCAN", "self-consistent": false}}, "method": {"name": "magnetocrystalline anisotropy, for the crystal as relaxed in r²SCAN+U (U = 2.7 eV on Mo)", "program": "dft"}, "notes": ["The remaining notes are on the crystal's structure and ground state.", "Nearly all the compounds of Fr from which the hull is built are copies of like elements' compounds, so a missing competing phase is likelier than usual.", "The gap in r²SCAN+U may be too narrow, but a U on Mo or W can also open a gap in a crystal that is really a metal.", "r²SCAN+U can choose the wrong magnetic order, or give one to a crystal that really has none."], "caution": "The crystal's structure or ground state is in some doubt; see the notes after the results.", "structure": {"cell": {"a": 9.487}, "sites": [["Fr", "8c", 0.25, 0.25, 0.25], ["Rb", "4a", 0, 0, 0], ["Mo", "4b", 0.5, 0.5, 0.5], ["F", "24e", 0.2821, 0, 0]], "relaxed_in": "r²SCAN+U (U = 2.7 eV on Mo)", "starting_structure": "a guess, made by putting other elements into another crystal's structure, with its cell estimated from like compounds, by learned potentials and a fit to DFT's volumes"}, "ground_state": {"method": "r²SCAN+U", "program": "dft", "energy_above_hull_meV_per_atom": 0, "magnetic_order": "ferromagnetic", "kind_of_order_is_decided_in_this_method": false}, "notes_on_the_results": {"notes": ["It gave no orbital moments. In r²SCAN the spin moments within atomic spheres are Mo 1.72, F 0.04 μB. This calculation leaves out the U, so its moments and gap differ from the ground state's. The net spin moment gives μ₀M = 0.16 T. Without spin–orbit coupling, and on a rough k-mesh, the gap is about 2.6 eV. The crystal and its order are cubic, so to second order in the coupling no direction is favoured. The fourth-order constant that is left isn't calculated. No orbital moments are given, since they come from second variation, which fails for this crystal. The finest k-mesh has 64 points, with a smearing of 0.05 eV.", "The remaining notes are on the crystal's structure and ground state.", "The magnetic order is undecided, since the lowest states are too close to rank with confidence.", "The gap depends on the order: in r²SCAN+U and on the same k-points, another state, with opposed spins and no net moment, has a gap that is 0.07 eV wider."]}, "run_times": {"this_calculation": ["r²SCAN single point with force-theorem magnetic anisotropy, stopped by an error (10 atoms, 4×4×4 k-mesh, spin-polarised): 19 s on 16 vCPUs (Intel Xeon).", "r²SCAN single point (10 atoms, 4×4×4 k-mesh, spin-polarised): 25 s on 4 vCPUs (Intel Xeon).", "Together these used 6.7 vCPU-minutes."]}}